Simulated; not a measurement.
{"formula": "Fe2Mo3O12", "space_group": "Pbcn", "property": "lattice thermal conductivity", "of": {"temperature_K": 300}, "method": {"name": "the phonons' Boltzmann equation by relaxation times, with three-phonon and isotope scattering but none by spins, and wave-like tunnelling between branches, on forces from r²SCAN+U", "program": "The DFT code and phono3py 4.13, with our own scripts for the force constants", "known_error": "In our tests near 300 K, some in PBEsol, crystals that were too anharmonic for this method or had imaginary modes came out at 0.3 to 4 times the measured value."}, "notes": ["The crystal is taken as perfectly ordered, and any mixing of its elements on one kind of site, as in a solid solution, would usually lower the conductivity, and greatly if their masses differ widely.", "The forces are those of the antiferromagnetic state that was calculated, at 0 K. Heat that the spins carry is left out, and so is their scattering of phonons. That scattering would lower the lattice's part, above all where the spins are disordered. In our test at 300 K, MnF₂, MnO and MnTe, and NiO and Fe₂O₃ with a U, came out at 0.7 to 1.4 times their measured conductivities, but Cr₂O₃ at 3.4 times.", "An element's sites are numbered in the order in which the structure lists them.", "The remaining notes are on the crystal's structure and ground state.", "In our tests on oxides, the gap in r²SCAN with a U missed measured ones by 0.5 eV on average, and was about as often too wide as too narrow.", "r²SCAN+U can choose the wrong magnetic order, or give one to a crystal that really has none."], "caution": "Some of these results are doubtful; see the notes after them.", "values": {"conductivity_W_per_m_K": null}, "structure": {"cell": {"a": 12.863, "b": 9.324, "c": 9.394}, "sites": [["Fe", "8d", 0.1198, 0.2508, 0.0364], ["Mo", "4c", 0, 0.5227, 0.25], ["Mo", "8d", 0.1457, 0.0992, 0.3776], ["O", "8d", 0.0239, 0.1747, 0.418], ["O", "8d", 0.0568, 0.37, 0.8832], ["O", "8d", 0.0967, 0.4118, 0.175], ["O", "8d", 0.1405, 0.0881, 0.9031], ["O", "8d", 0.1754, 0.133, 0.1971], ["O", "8d", 0.2409, 0.1751, 0.4897]], "relaxed_in": "r²SCAN+U (U = 2.5 eV on Fe and 2.7 eV on Mo)", "starting_structure": "a calculated one from the Materials Project"}, "ground_state": {"method": "r²SCAN+U", "program": "dft", "energy_above_hull_meV_per_atom": 0, "magnetic_order": "antiferromagnetic"}, "notes_on_the_results": {"notes": ["The conductivity isn't settled, since the fitted force constants give imaginary phonons, among them one of 11i cm⁻¹ at Γ, with 92% of its kinetic energy on O (26% on O4 and 19% on O1), so the crystal may be unstable at 0 K in this method, though the error from the fit or the k-points can be as large in a soft mode.", "With the imaginary modes simply left out, phono3py gives 1.1 W/(m K) at 300 K, as a mean over directions, with principal values from 0.91 to 1.2. That is by relaxation times and tunnelling, and without four-phonon scattering. It may be far off, and counts as no value. In our test in DFT, five real crystals with modes of up to 110i cm⁻¹ came out at 0.3 to 1.9 times their measured conductivities.", "In its harmonic spectrum, by frozen waves, a mode at Γ or on the zone's boundary is too soft, beside the calculation's noise, to be sure of its frequency or that it's real."]}, "run_times": {"this_property": ["Drawing of randomly displaced supercells: 10 s on 4 vCPUs (AMD EPYC).", "r²SCAN+U single point, 4 runs (spin-polarised): from 5 s (272 atoms, 1 k-point) to 6 s (204 atoms, 4 k-points) on one H100 GPU, summing to 21 s.", "r²SCAN+U single point, 32 runs (spin-polarised): from 26 s (204 atoms, 1 k-point) to 4.6 min (340 atoms, 2 k-points) on 16 vCPUs, summing to 69 min.", "r²SCAN+U single point, 4 runs (204 atoms, 1 k-point, spin-polarised): 76 s to 4.7 min each on 4 vCPUs, summing to 12 min.", "PBEsol+U single point, 2 runs (68 atoms, spin-polarised): 41 s (8 k-points) and 2.0 min (36 k-points) on 4 vCPUs (AMD EPYC).", "PBEsol+U relaxation (68 atoms, 8 k-points, spin-polarised, 5 steps): 3.6 min on 4 vCPUs (Intel Xeon Platinum 8259CL).", "PBEsol+U single point with band energies (68 atoms, 36 k-points, bands at 61 k-points, spin-polarised): 7 s on one H100 GPU.", "PBEsol+U single point with band energies, 2 runs (68 atoms, 36 k-points, spin-polarised): 2.2 min (bands at 39 k-points) and 2.5 min (bands at 31 k-points) on 16 vCPUs.", "PBEsol+U DFPT permittivity and Born charges with their ground state (68 atoms, 3×3×3 k-mesh, further k-points of its own for the field's response, spin-polarised): 8.9 min on 16 vCPUs (Intel Xeon).", "phono3py, harmonic phonons, after a fit of force constants to given forces (68 atoms, 75 q-points): 8.4 min on 16 vCPUs (AMD EPYC).", "phono3py, phonon Boltzmann transport by relaxation times with three-phonon scattering, after a fit of force constants to given forces (68 atoms, 75 q-points): 15 min on 16 vCPUs (AMD EPYC).", "Together these used 29 vCPU-hours and 28 s of an H100."]}}